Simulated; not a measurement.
{"formula": "CdMnIn4Se8", "space_group": "P-4", "property": "refractive index and optical absorption", "method": {"name": "r²SCAN+rVV10 by independent particles, moved to HSE06's gap, without excitons, local fields, phonons or spin–orbit coupling", "program": "dft", "known_error": "We have no test on magnets, and in our tests on 54 other crystals with direct gaps over 1.2 eV, it missed the refractive index measured below the gap by 3% on average."}, "notes": ["In a magnet one shift for all transitions is crude, and those within an ion's own shell, which colour many such crystals, are missing.", "Spin–orbit coupling, which is left out, may change the gap and this spectrum.", "The onsets share the error of HSE06's gap. In our tests on eight chalcogenides of divalent manganese, HSE06 missed the measured gap by 0.3 eV on average, and was about 1 eV too narrow in the one oxide.", "The remaining notes are on the crystal's structure and ground state.", "Without a U, the gap in r²SCAN+rVV10 of a compound with moments on an open d shell can be several times too narrow.", "r²SCAN+rVV10 can choose the wrong magnetic order, or give one to a crystal that really has none."], "caution": "Some of these results are doubtful; see the notes after them.", "values": {"refractive_index_at_long_wavelengths": 2.57, "electronic_permittivity": 6.59, "refractive_index_at_589_nm": 2.92, "refractive_index_at_589_nm_by_polarisation": {"across c": 2.93, "along c": 2.89}, "birefringence_at_long_wavelengths": 0.023, "birefringence_at_589_nm": 0.053, "abbe_number": null, "onset_of_direct_absorption_at_1_per_μm_eV": 2.02, "onset_above_band_gap_eV": 0.05, "onset_of_direct_absorption_at_10_per_μm_eV": 2.92, "direct_absorption_at_589_nm_per_μm": 2.6, "efficiency_of_an_ideal_solar_cell_0.5_μm_thick_by_direct_absorption_percent": 21.8}, "structure": {"cell": {"a": 5.836, "c": 11.555}, "sites": [["Cd", "1a", 0, 0, 0], ["Mn", "1d", 0.5, 0.5, 0.5], ["In", "1b", 0, 0, 0.5], ["In", "1c", 0.5, 0.5, 0], ["In", "2g", 0, 0.5, 0.2515], ["Se", "4h", 0.2305, 0.2766, 0.8611], ["Se", "4h", 0.2339, 0.7259, 0.6321]], "relaxed_in": "r²SCAN+rVV10", "starting_structure": "a calculated one, made by putting other elements into a structure from the Materials Project or the Crystallography Open Database and relaxing it with the learned potential PET-OMat"}, "ground_state": {"method": "r²SCAN+rVV10", "program": "dft", "energy_above_hull_meV_per_atom": 2, "magnetic_order": "antiferromagnetic"}, "notes_on_the_results": {"notes": ["Every transition is moved up by 0.53 eV, which makes the least direct gap 1.96 eV, as in HSE06. That is also its band gap.", "The transition across r²SCAN+rVV10's least direct gap is allowed: its Kane energy 2|p|²/m is 2.44 eV, as a mean over polarisations (3.7 across c and 0.00 along c). Another strong transition lies only 0.05 eV higher, and isn't counted.", "The polarisations' onsets lie close together: their spread, from where one reaches 1 per μm to where all do, is 0.05 eV.", "Up to 9 eV, the mean ε₂, smoothed by 0.1 eV, has a peak of 9.1 at 6.1 eV.", "Light of 589 nm lies above the direct gap, so the index there is the real part of a complex one, which we haven't tested and which can change fast with the wavelength. The mean index rises by 0.1344 from 656 to 486 nm, for an Abbe number of 14.3, which doesn't count, since the crystal absorbs at or near those wavelengths.", "Sunlight (AM1.5G) offers 15.4 mA/cm² above the band gap of 1.96 eV, of which a film 500 nm thick on a mirror, with no reflection at its front, absorbs 14.2. With only the radiative loss of a perfect absorber with that gap, a film's efficiency would be 21.8%.", "The order of its spins splits polarisations that the given structure makes alike, so the spread of the onsets is unsure, and the birefringence may owe something to that order."]}, "run_times": {"this_property": ["HSE06 single point with band energies (28 atoms, 12 k-points, bands at 3 k-points, spin-polarised): 92 s on 32 vCPUs (Intel Xeon).", "r²SCAN+rVV10 single point with independent-particle optics (28 atoms, 64 k-points, 364 bands, k·p interpolation between the k-points, spin-polarised): 5.0 min on 16 vCPUs (Intel Xeon).", "r²SCAN+rVV10 single point with independent-particle optics (28 atoms, 64 k-points, 1 k-point for the optics, 53 empty bands, spin-polarised): 4.6 min on 16 vCPUs (Intel Xeon).", "Together these used 3.4 vCPU-hours."]}}